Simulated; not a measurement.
{"formula": "Y3GeN", "space_group": "Cmcm", "property": "plasma frequency and Fermi velocity", "method": {"name": "r²SCAN", "program": "The DFT code and BoltzTraP2 26.3.1", "known_error": "In our tests on 28 metals, its plasma frequencies missed the measured ones by 13% in the median and were mostly too high, most of all in the magnets Fe and FeSn, at 1.7 and 2.6 times the measured."}, "notes": ["BoltzTraP2 interpolated the bands from 620 irreducible k-points. The sums over the Fermi surface are at 300 K, without spin–orbit coupling. The plasma frequency is Drude's, unscreened. All electrons are taken to have one mean free path λ, which isn't calculated. Correlations that make electrons heavier are left out.", "These are the figures of the magnetic order that is given, and can change much with that order."], "values": {"plasma_frequency_eV": 2.77, "rms_fermi_velocity_1e5_m_per_s": 3.29, "resistivity_times_mean_free_path_1e-16_ohm_m2": 25.0, "lowest_plasma_frequency_eV": 1.01, "highest_plasma_frequency_eV": 4.36, "resistivity_times_mean_free_path_along_best_axis_1e-16_ohm_m2": 11.3, "resistivity_times_mean_free_path_along_worst_axis_1e-16_ohm_m2": 121}, "structure": {"cell": {"a": 3.685, "b": 12.264, "c": 9.323}, "sites": [["Y", "4c", 0, 0.056, 0.25], ["Y", "8f", 0, 0.3731, 0.0518], ["Ge", "4c", 0, 0.7461, 0.25], ["N", "4a", 0, 0, 0]], "relaxed_in": "r²SCAN", "starting_structure": "a calculated one from the Alexandria database"}, "ground_state": {"method": "r²SCAN", "program": "dft", "energy_above_hull_meV_per_atom": 81, "magnetic_order": "antiferromagnetic"}, "notes_on_the_results": {"notes": ["The plasma frequency is 4.36 eV along a, 1.74 along c and 1.01 along b, with a root mean square of 2.77. On their own k-mesh, these sums have 0.57 states per eV and atom at the Fermi level.", "The resistivity times λ is 11.3 × 10⁻¹⁶ Ω m² along a, 43.0 along c and 121 along b, with a harmonic mean of 25.0.", "The remaining notes are on the crystal's structure and ground state.", "Each spin is spread over several atoms or lies between them. The spin density's absolute value adds up to 1.31 μB per formula unit, and the moments within atomic spheres, without their signs, to 0.31. The state that counts as parallel spins has a net moment of 1.10 μB per formula unit. DFT often gives a metal weak moments that the real one lacks, so this one's may not be real."]}, "run_times": {"this_property": ["r²SCAN single point with band energies (20 atoms, 216 k-points, bands at 44 k-points, spin-polarised): 1.7 min on 4 vCPUs (Intel Xeon).", "r²SCAN single point with band energies, 7 runs (20 atoms, 216 k-points, spin-polarised): from 61 s (bands at 252 k-points) to 2.7 min (bands at 310 k-points) on 16 vCPUs (Intel Xeon), summing to 13 min.", "BoltzTraP2, band interpolation and Boltzmann transport, 4 runs (20 atoms, 22 bands): from 4 s (99 irreducible k-points) to 10 s (620 irreducible k-points) on 4 vCPUs (AMD EPYC), summing to 24 s.", "Together these used 3.5 vCPU-hours."]}}